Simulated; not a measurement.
{"formula": "Nb4Pt5Ge5", "space_group": "I-4", "property": "Bader charges", "method": {"name": "r²SCAN, with Bader's analysis of the density", "program": "our DFT code", "known_error": "In our tests on over 100 crystals, our DFT code's and VASP's mean charges of an element differed by 0.01 e in the median, and by about 0.3 e at most, in perchlorates, where our DFT code's match a calculation with all the electrons."}, "notes": ["Sites are numbered by element in the order of the structure's list, and are given only where an element's atoms differ by 0.05 e or more.", "A Bader charge is not an oxidation state: in a salt it's usually smaller, and in an alloy it also counts how the atoms share the space.", "Our own script averages the atoms' charges, and gives any maximum of the density on a bond between two like atoms of a non-metal or metalloid to those atoms.", "The values leave out spin–orbit coupling.", "The remaining notes are on the crystal's structure and ground state.", "In an intermetallic compound, boride, carbide or silicide of a transition metal, the gap in r²SCAN can be too wide as well as too narrow."], "values": {"mean_charges_e": {"Nb": 1.54, "Pt": -1.37, "Ge": 0.14}, "charges_of_unlike_sites_e": {"Pt1": -1.56, "Pt2": -1.33, "Ge1": 0.06, "Ge2": 0.16}, "mean_basin_volumes_Å3": {"Nb": 14.1, "Pt": 24.2, "Ge": 18.6}}, "structure": {"cell": {"a": 9.469, "c": 6.031}, "sites": [["Nb", "8g", 0.0994, 0.2004, 0.2502], ["Pt", "2a", 0, 0, 0], ["Pt", "8g", 0.1053, 0.7104, 0.4859], ["Ge", "2c", 0, 0.5, 0.25], ["Ge", "8g", 0.0917, 0.2156, 0.7537]], "relaxed_in": "r²SCAN", "starting_structure": "a calculated one from the Open Quantum Materials Database"}, "ground_state": {"method": "r²SCAN", "program": "our DFT code", "energy_above_hull_meV_per_atom": 2, "magnetic_order": "none"}, "run_times": {"this_property": ["Our DFT code, r²SCAN single point with Bader charges (14 atoms, 160 k-points): 86 s on 4 vCPUs (Intel Xeon)."]}}